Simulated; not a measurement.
{"material": "amorphous SiO₂/largely crystalline HfO₂ with an oxide layer of 75% Dy and 25% Nb", "family": "dipole layers between amorphous silica and largely crystalline hafnia", "design": {"dopant": "Dy", "codopant": "Nb", "share": 25}, "added_cations_1e14_per_cm2": {"Dy": 5.44, "Nb": 1.81}, "method": "Learned potentials made this structure. NEP89 quenched the two films, and PET-MAD relaxed them, and then, with every mass set to 25 u, melted the middle of the stack at 5000 K, held it at 3200 K for 4.5 ps, cooled it to 1400 K in 9 ps and then to 100 K, and relaxed it. r²SCAN in our DFT code at 500 eV (PAW, Γ point, dipole correction) then relaxed it for up to 12 steps, towards 0.12 eV/Å. Atoms tagged 0 stayed where the potentials put them, and those tagged 2 moved as one body. The undoped stacks' and crystalline oxides' values were calculated beforehand in our DFT code, with the same PAW files. A threshold shift is the vacuum step of a blank, which is the same stack with a layer of HfO₂, less this stack's. The learned potential is poor for open 4f shells, so it melted Y in place of Dy, and only the DFT relaxation tells the two apart. There Dy is trivalent, with its 4f electrons held in the core, so their levels are left out of the gap.", "check_against_measurements": "This method missed its check: for six elements, differences between mean shifts were 0.32 V off, where 0.25 was allowed and predicting no change gives 0.44. That supports a large change's direction, and not its size. The other quantities are unchecked. Measured with Dy alone, in other stacks: about −0.25 V from a 1 nm cap, of which an unknown share reached the interface (Van Elshocht et al., Journal of Vacuum Science and Technology B 27, 209, 2009). No measured shift was compared for Nb.", "limits": "There is no silicon channel, gate metal or fixed charge, and the layer was put at the interface by hand. The potentials have no explicit long-range electrostatics. PET-MAD's energies favour large dipoles more than r²SCAN's do, so it probably exaggerates differences between layers. The slab's free faces can set its gap. The melt's height is fixed by an assumed volume for each oxide, which the added thickness mostly repeats.", "note": "This is one small glass. Its step scatters from glass to glass by 0.6 to 1.2 V, depending on the layer, so only the mean of many is a prediction. A state's shares are as our DFT code divides it among the atoms, and another division would give other shares.", "caution": "Some of these results are doubtful; see the notes after them.", "zero_of_the_shifts": "The blank only adds HfO₂ to HfO₂, which should shift nothing, yet its vacuum step lies 0.26 ± 0.05 V from that of the stack with no layer, for an unknown cause. So the zero of these shifts is unsure by about that much, and those from the blank were mostly more negative than the measured ones.", "threshold_shift_of_all_cells_V": {"mean": -0.32, "standard_error": 0.066, "cells": 128, "mean_from_the_stack_with_no_layer": -0.056}, "r2SCAN": {"vacuum_step_hafnia_less_silica_eV": -0.878, "slab_gap_eV": 3.714, "highest_filled_state_shares": {"Si": 0.0, "O": 0.94, "Hf": 0.05, "Nb": 0.0, "Dy": 0.01}, "lowest_empty_state_shares": {"Si": 0.0, "O": 0.33, "Hf": 0.11, "Nb": 0.54, "Dy": 0.01}, "threshold_shift_V": -0.9, "largest_force_left_eV_per_angstrom": 0.301, "dopants": {"Dy": {"effective_coordination_number": 4.67, "oxygen_bond_angstrom": 2.225, "share_of_its_oxygens_on_Si": 0.4, "share_of_its_oxygens_on_Hf": 0.64}, "Nb": {"effective_coordination_number": 4.46, "oxygen_bond_angstrom": 1.915, "share_of_its_oxygens_on_Si": 0.0, "share_of_its_oxygens_on_Hf": 0.89}}, "Si_O_Si_bridges": 43, "oxygens_on_one_Si": 11, "O_O_bonds": 0}, "structure_from_the_learned_potentials": {"cell_angstrom": [10.5, 10.5, 29.0], "elements": "Si O O Si O O O O O O O O O O Si O O O O Si O Si O Si O O O Si O O Si O Si Si O O O O O Si O O Si Si Si Si Si O O O O O O Si Si O O O Si Si Si Si O O O O O O Si Si O O O O O Hf O O Hf Hf O O O Hf Hf O Hf O Hf O O Hf O O O O O O O O O O Hf Hf O Hf O Hf Hf Hf O O Hf O O O O O O O O Hf O O O O O O Hf O O Hf O Hf Hf O Hf O Hf Hf Hf O O O Nb O O O O O O O Dy Dy Dy O Dy O O O O O Nb Dy O Dy", "tags": "0110000011001011011111110101001001100110111010111110011011000011000001101222211212122212221112222212212111211111211122111211212112221111222121221111111111111111111111", "positions_angstrom": [[5.218, 5.362, 7.897], [9.641, 7.816, 12.249], [8.327, 3.555, 9.235], [4.324, 3.213, 6.008], [1.137, 1.319, 5.824], [6.629, 0.207, 6.027], [0.399, 10.289, 7.978], [4.559, 6.758, 7.338], [0.313, 4.483, 9.432], [2.155, 8.848, 12.497], [2.836, 3.386, 5.367], [2.194, 7.564, 6.554], [0.796, 8.301, 10.022], [7.838, 1.337, 8.144], [1.073, 3.042, 9.194], [8.444, 5.952, 9.767], [4.456, 1.588, 6.137], [9.112, 9.172, 9.814], [4.979, 8.125, 12.716], [6.577, 3.491, 12.755], [5.677, 5.477, 9.495], [4.348, 9.977, 9.499], [2.941, 10.402, 10.441], [2.316, 1.797, 14.15], [0.028, 6.51, 5.406], [6.509, 1.931, 12.394], [10.154, 7.907, 7.559], [10.104, 8.781, 11.104], [5.563, 3.87, 5.132], [4.366, 4.037, 7.431], [7.93, 2.579, 15.263], [4.326, 9.26, 6.186], [7.028, 4.199, 5.834], [9.304, 4.826, 8.966], [0.234, 10.259, 11.578], [3.38, 8.829, 8.55], [7.637, 2.713, 6.042], [5.309, 0.65, 10.465], [2.614, 3.255, 13.356], [1.472, 2.885, 6.103], [7.176, 4.589, 11.644], [6.987, 9.78, 11.888], [6.039, 8.492, 11.558], [0.607, 7.782, 6.236], [1.693, 3.734, 11.957], [0.201, 0.11, 6.357], [6.662, 0.775, 11.26], [6.878, 7.078, 11.356], [7.727, 3.592, 13.933], [3.386, 0.953, 14.976], [5.121, 8.653, 10.244], [1.792, 2.91, 7.694], [9.182, 0.542, 6.046], [6.982, 5.719, 10.446], [8.7, 1.979, 9.327], [9.522, 5.233, 7.456], [8.153, 1.287, 10.696], [2.034, 2.936, 10.507], [10.381, 8.952, 8.792], [7.81, 1.194, 6.542], [5.103, 0.162, 6.579], [3.623, 8.076, 7.125], [10.326, 1.956, 9.292], [2.011, 5.275, 11.783], [5.194, 0.178, 8.186], [0.514, 9.245, 5.522], [6.644, 5.122, 7.129], [0.252, 3.848, 5.63], [9.777, 5.136, 5.868], [1.973, 10.211, 11.712], [1.91, 0.975, 12.76], [8.309, 4.967, 5.146], [0.401, 5.57, 17.614], [5.423, 8.647, 22.043], [5.424, 5.928, 21.858], [1.926, 7.182, 23.44], [1.926, 5.929, 21.858], [7.281, 4.592, 20.215], [8.857, 5.985, 19.807], [5.421, 1.927, 23.432], [7.174, 10.021, 20.215], [3.671, 0.634, 23.796], [3.704, 10.071, 20.197], [7.172, 9.764, 22.329], [0.174, 4.52, 22.346], [1.92, 3.402, 22.05], [1.744, 5.456, 19.369], [7.17, 3.074, 23.866], [8.92, 1.927, 23.434], [8.923, 3.405, 22.053], [9.345, 2.576, 18.756], [3.865, 3.401, 18.104], [4.102, 1.383, 17.743], [7.172, 8.328, 23.862], [1.916, 0.678, 21.845], [8.927, 5.933, 21.865], [8.92, 0.68, 21.846], [1.925, 8.649, 22.042], [5.153, 4.0, 13.183], [0.171, 3.073, 23.868], [5.421, 0.676, 21.844], [3.674, 4.98, 20.102], [3.673, 4.517, 22.339], [8.803, 0.844, 19.63], [0.051, 4.898, 20.25], [5.594, 5.721, 19.763], [3.675, 8.33, 23.861], [4.097, 4.704, 14.703], [5.285, 7.624, 14.684], [7.572, 3.412, 17.989], [3.984, 8.149, 16.193], [6.696, 2.493, 16.297], [5.424, 7.18, 23.441], [0.1, 10.163, 20.124], [10.365, 8.331, 16.498], [5.72, 9.678, 15.257], [7.17, 0.632, 23.801], [3.676, 5.885, 23.813], [4.048, 2.298, 19.934], [7.3, 7.853, 14.166], [1.893, 3.407, 18.683], [3.674, 9.765, 22.325], [6.979, 1.883, 19.217], [7.141, 7.129, 19.991], [7.174, 5.886, 23.819], [5.65, 4.351, 18.231], [8.924, 8.651, 22.051], [8.294, 5.362, 17.933], [4.192, 10.328, 16.465], [5.424, 3.401, 22.047], [0.181, 5.886, 23.822], [1.92, 1.927, 23.433], [3.125, 5.808, 17.715], [5.293, 0.726, 19.633], [7.196, 8.628, 18.644], [5.01, 7.486, 18.852], [0.175, 9.767, 22.327], [0.168, 0.632, 23.802], [8.926, 7.184, 23.447], [0.421, 9.256, 18.233], [7.173, 4.519, 22.344], [9.474, 7.669, 18.898], [3.671, 3.074, 23.862], [0.178, 8.33, 23.861], [3.38, 7.639, 17.943], [9.442, 6.014, 15.114], [1.749, 7.544, 19.061], [9.005, 3.283, 16.246], [3.299, 3.588, 16.151], [0.753, 0.765, 17.875], [8.467, 1.149, 14.638], [0.854, 1.929, 14.86], [7.824, 9.536, 15.538], [3.068, 7.08, 11.967], [2.173, 1.085, 19.672], [5.707, 9.906, 17.972], [8.461, 6.355, 13.271], [8.713, 10.076, 18.043], [3.505, 6.458, 14.004], [5.624, 5.771, 15.321], [0.153, 3.34, 12.309], [7.684, 7.812, 16.874], [9.536, 6.616, 16.836], [0.465, 2.749, 17.073], [2.544, 9.469, 17.65], [10.068, 1.488, 13.034]]}, "structure_after_r2SCAN": {"cell_angstrom": [10.5, 10.5, 29.0], "elements": "Si O O Si O O O O O O O O O O Si O O O O Si O Si O Si O O O Si O O Si O Si Si O O O O O Si O O Si Si Si Si Si O O O O O O Si Si O O O Si Si Si Si O O O O O O Si Si O O O O O Hf O O Hf Hf O O O Hf Hf O Hf O Hf O O Hf O O O O O O O O O O Hf Hf O Hf O Hf Hf Hf O O Hf O O O O O O O O Hf O O O O O O Hf O O Hf O Hf Hf O Hf O Hf Hf Hf O O O Nb O O O O O O O Dy Dy Dy O Dy O O O O O Nb Dy O Dy", "tags": "0110000011001011011111110101001001100110111010111110011011000011000001101222211212122212221112222212212111211111211122111211212112221111222121221111111111111111111111", "positions_angstrom": [[5.218, 5.362, 7.897], [9.797, 7.912, 12.245], [8.315, 3.602, 9.215], [4.324, 3.213, 6.008], [1.137, 1.319, 5.824], [6.629, 0.207, 6.027], [0.399, 10.289, 7.978], [4.559, 6.758, 7.338], [0.305, 4.534, 9.413], [2.329, 9.128, 12.47], [2.836, 3.386, 5.367], [2.194, 7.564, 6.554], [0.841, 8.371, 10.0], [7.838, 1.337, 8.144], [1.071, 3.098, 9.179], [8.463, 6.056, 9.692], [4.456, 1.588, 6.137], [9.134, 9.216, 9.825], [5.166, 8.088, 12.872], [6.483, 3.731, 12.607], [5.676, 5.57, 9.467], [4.303, 10.033, 9.496], [2.877, 10.586, 10.28], [2.332, 2.055, 13.965], [0.028, 6.51, 5.406], [6.342, 2.174, 12.251], [10.154, 7.907, 7.559], [10.182, 8.882, 11.088], [5.563, 3.87, 5.132], [4.366, 4.037, 7.431], [7.862, 2.752, 15.051], [4.326, 9.26, 6.186], [7.028, 4.199, 5.834], [9.295, 4.87, 8.965], [0.277, 10.372, 11.528], [3.38, 8.829, 8.55], [7.637, 2.713, 6.042], [5.271, 0.73, 10.42], [2.628, 3.517, 13.216], [1.472, 2.885, 6.103], [7.208, 4.786, 11.543], [6.925, 9.951, 11.919], [6.035, 8.614, 11.634], [0.607, 7.782, 6.236], [1.732, 3.993, 11.827], [0.201, 0.11, 6.357], [6.592, 0.923, 11.246], [6.931, 7.294, 11.207], [7.643, 3.786, 13.768], [3.477, 1.232, 14.685], [4.936, 8.757, 10.451], [1.792, 2.91, 7.694], [9.182, 0.542, 6.046], [6.988, 5.904, 10.359], [8.686, 2.027, 9.319], [9.522, 5.233, 7.456], [8.126, 1.394, 10.715], [2.077, 3.076, 10.449], [10.381, 8.952, 8.792], [7.81, 1.194, 6.542], [5.103, 0.162, 6.579], [3.623, 8.076, 7.125], [10.32, 2.006, 9.319], [2.107, 5.508, 11.588], [5.194, 0.178, 8.186], [0.514, 9.245, 5.522], [6.644, 5.122, 7.129], [0.252, 3.848, 5.63], [9.777, 5.136, 5.868], [2.01, 10.416, 11.624], [1.901, 1.25, 12.57], [8.309, 4.967, 5.146], [0.281, 5.9, 17.342], [5.272, 8.884, 21.731], [5.273, 6.165, 21.546], [1.775, 7.42, 23.128], [1.774, 6.166, 21.546], [7.153, 4.826, 19.893], [8.707, 6.228, 19.51], [5.27, 2.164, 23.12], [7.036, 10.249, 19.922], [3.52, 0.871, 23.484], [3.539, 10.246, 19.861], [7.021, 10.002, 22.017], [0.022, 4.757, 22.034], [1.769, 3.639, 21.738], [1.622, 5.744, 19.104], [7.018, 3.312, 23.554], [8.768, 2.164, 23.122], [8.771, 3.643, 21.741], [9.198, 2.813, 18.514], [3.72, 3.594, 17.903], [3.979, 1.598, 17.504], [7.02, 8.566, 23.55], [1.765, 0.916, 21.533], [8.775, 6.171, 21.552], [8.768, 0.917, 21.533], [1.773, 8.886, 21.73], [5.097, 4.381, 12.957], [0.019, 3.311, 23.556], [5.27, 0.914, 21.532], [3.535, 5.206, 19.795], [3.521, 4.754, 22.027], [8.659, 1.062, 19.317], [-0.086, 5.178, 19.937], [5.446, 5.97, 19.459], [3.523, 8.568, 23.549], [4.062, 4.919, 14.593], [5.624, 7.762, 14.871], [7.419, 3.626, 17.74], [4.068, 8.479, 16.045], [6.607, 2.618, 16.056], [5.272, 7.418, 23.129], [-0.066, 10.352, 19.797], [9.987, 8.615, 16.13], [5.914, 9.989, 15.092], [7.018, 0.87, 23.489], [3.525, 6.123, 23.501], [3.829, 2.495, 19.704], [7.525, 8.0, 14.028], [1.734, 3.698, 18.411], [3.522, 10.003, 22.013], [6.822, 2.104, 18.949], [7.012, 7.349, 19.735], [7.022, 6.123, 23.507], [5.497, 4.559, 17.959], [8.772, 8.889, 21.739], [8.151, 5.589, 17.626], [4.307, 10.583, 16.14], [5.272, 3.638, 21.735], [0.03, 6.124, 23.51], [1.768, 2.164, 23.121], [2.979, 6.218, 17.443], [5.135, 0.961, 19.363], [7.009, 8.84, 18.385], [4.887, 7.762, 18.653], [0.023, 10.005, 22.015], [0.017, 0.87, 23.49], [8.774, 7.421, 23.135], [0.23, 9.463, 17.9], [7.021, 4.757, 22.032], [9.239, 7.915, 18.528], [3.519, 3.312, 23.55], [0.026, 8.567, 23.548], [3.234, 8.023, 17.752], [9.446, 6.036, 14.895], [1.545, 7.843, 18.812], [8.897, 3.492, 16.038], [3.14, 3.796, 15.973], [0.53, 0.994, 17.594], [8.497, 1.374, 14.41], [0.863, 2.132, 14.669], [8.048, 9.762, 15.339], [3.178, 7.278, 12.072], [2.004, 1.254, 19.359], [5.535, 10.143, 17.778], [8.516, 6.441, 13.052], [8.504, 10.311, 17.699], [3.385, 6.63, 14.09], [5.686, 5.836, 15.256], [0.182, 3.625, 12.196], [7.238, 7.996, 16.554], [9.374, 6.777, 16.539], [0.372, 2.974, 16.799], [2.302, 9.704, 17.276], [10.093, 1.727, 12.826]]}, "notes_on_the_results": {"known_limit": "Where our DFT code holds a lanthanide's 4f shell in the core, it uses pslibrary's PAW files with an added f projector. That projector was set by agreement with VASP, so a repeat in VASP isn't wholly independent. "}, "run_times": ["melt and quench of 2 cells with the learned potential PET-MAD, 64 runs (166 atoms): 2,020 to 5,031 s each on 4 vCPUs (AMD EPYC, Intel Xeon).", "r²SCAN relaxation in our DFT code, 128 runs (166 atoms): 117 to 952 s each on 16 vCPUs (AMD EPYC, Intel Xeon).", "HSE06 single point in our DFT code, 4 runs (166 atoms): 514 to 1,185 s each on 16 vCPUs (AMD EPYC, Intel Xeon)."]}